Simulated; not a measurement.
{"formula": "Pd2Pt6Zn", "space_group": "P4_2/mnm", "property": "Bader charges", "method": {"name": "r²SCAN, with Bader's analysis of the density", "program": "our DFT code", "known_error": "In our tests on over 100 crystals, our DFT code's and VASP's mean charges of an element differed by 0.01 e in the median, and by about 0.3 e at most, in perchlorates, where our DFT code's match a calculation with all the electrons."}, "notes": ["A Bader charge is not an oxidation state: in a salt it's usually smaller, and in an alloy it also counts how the atoms share the space.", "Our own script averages the atoms' charges, and gives any maximum of the density on a bond between two like atoms of a non-metal or metalloid to those atoms.", "Electrons between the atoms, as in an electride, count as an atom's unless the density has a maximum there.", "The values leave out spin–orbit coupling."], "structure": {"cell": {"a": 8.314, "c": 3.892}, "sites": [["Pd", "4f", 0.341, 0.341, 0], ["Pt", "4g", 0.3317, 0.6683, 0], ["Pt", "8i", 0.0051, 0.3306, 0], ["Zn", "2a", 0, 0, 0]], "relaxed_in": "r²SCAN", "starting_structure": "a calculated one from the Alexandria database"}, "values": {"mean_charges_e": {"Pd": 0.07, "Pt": -0.15, "Zn": 0.77}, "mean_basin_volumes_Å3": {"Pd": 14.0, "Pt": 16.1, "Zn": 10.0}}, "ground_state": {"method": "r²SCAN", "program": "our DFT code", "energy_above_hull_meV_per_atom": 4, "magnetic_order": "none"}, "run_times": {"this_property": ["Our DFT code, r²SCAN single point with Bader charges (18 atoms, 350 k-points): 13 s on 16 vCPUs (AMD EPYC)."]}}